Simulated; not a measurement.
{"material": "amorphous SiO₂/largely crystalline HfO₂ with an oxide layer of 75% Sn and 25% Tc", "family": "dipole layers between amorphous silica and largely crystalline hafnia", "design": {"dopant": "Tc", "codopant": "Sn", "share": 75}, "added_cations_1e14_per_cm2": {"Sn": 5.44, "Tc": 1.81}, "method": "Learned potentials made this structure. NEP89 quenched the two films, and PET-MAD relaxed them, and then, with every mass set to 25 u, melted the middle of the stack at 5000 K, held it at 3200 K for 4.5 ps, cooled it to 1400 K in 9 ps and then to 100 K, and relaxed it. r²SCAN at 500 eV (PAW, Γ point, dipole correction) then relaxed it for up to 12 steps, towards 0.12 eV/Å. Atoms tagged 0 stayed where the potentials put them, and those tagged 2 moved as one body. The undoped stacks' and crystalline oxides' values were calculated beforehand in the DFT code, with the same PAW files. A threshold shift is the vacuum step of a blank, which is the same stack with a layer of HfO₂, less this stack's. In trials with Tc alone, no chain of bonds joined the silica to the hafnia in 8 of 11 cells. The shift of such a cell is that of two separate faces with the oxide between them, and not of a bonded gate stack.", "check_against_measurements": "This method missed its check: for six elements, differences between mean shifts were 0.32 V off, where 0.25 was allowed and predicting no change gives 0.44. That supports a large change's direction, and not its size. The other quantities are unchecked. No measured shift was compared for Sn. No measured shift was compared for Tc.", "limits": "There is no silicon channel, gate metal or fixed charge, and the layer was put at the interface by hand. The potentials have no explicit long-range electrostatics. PET-MAD's energies favour large dipoles more than r²SCAN's do, so it probably exaggerates differences between layers. The slab's free faces can set its gap. The melt's height is fixed by an assumed volume for each oxide, which the added thickness mostly repeats.", "note": "This is one small glass. Its step scatters from glass to glass by 0.6 to 1.2 V, depending on the layer, so only the mean of many is a prediction. A state's shares are as the DFT code divides it among the atoms, and another division would give other shares.", "zero_of_the_shifts": "The blank only adds HfO₂ to HfO₂, which should shift nothing, yet its vacuum step lies 0.26 ± 0.05 V from that of the stack with no layer, for an unknown cause. So the zero of these shifts is unsure by about that much, and those from the blank were mostly more negative than the measured ones.", "threshold_shift_of_all_cells_V": {"mean": 0.016, "standard_error": 0.079, "cells": 110, "mean_from_the_stack_with_no_layer": 0.303}, "r2SCAN": {"vacuum_step_hafnia_less_silica_eV": -1.975, "slab_gap_eV": 0.737, "highest_filled_state_shares": {"Si": 0.03, "O": 0.96, "Hf": 0.0, "Sn": 0.0, "Tc": 0.0}, "lowest_empty_state_shares": {"Si": 0.0, "O": 0.5, "Hf": 0.01, "Sn": 0.04, "Tc": 0.45}, "threshold_shift_V": -0.33, "largest_force_left_eV_per_angstrom": 0.18, "dopants": {"Sn": {"effective_coordination_number": 5.08, "oxygen_bond_angstrom": 2.034, "share_of_its_oxygens_on_Si": 0.34, "share_of_its_oxygens_on_Hf": 0.59}, "Tc": {"effective_coordination_number": 4.29, "oxygen_bond_angstrom": 1.746, "share_of_its_oxygens_on_Si": 0.0, "share_of_its_oxygens_on_Hf": 0.22}}, "Si_O_Si_bridges": 41, "oxygens_on_one_Si": 15, "O_O_bonds": 0}, "structure_from_the_learned_potentials": {"cell_angstrom": [10.5, 10.5, 30.0], "elements": "Si O Si Si Si O O Si O O Si O O O O O Si O Si O O O O Si O Si Si O O O O Si O O O Si Si Si O O O Si Si Si Si O Si O O O O O O Si O O Si O O O O O O O O O Si O O Si O O Hf Hf O O O O Hf O Hf O O O O O O O Hf O O O O Hf Hf O O O Hf Hf O O Hf Hf O O O Hf O O O O O O O Hf Hf O Hf O O O O O O O O Hf O Hf O Hf Hf O O Hf O Hf O Hf O Hf Hf O Sn O O O O Sn O O Sn O O O O O Sn O Tc O Sn O O Sn O Tc O O O", "tags": "000101000001100001110101011000110100001110110110101011000011010011101011212221211122111211212222122122212211221122212211112211121211211221221111111111111111111111111111111", "positions_angstrom": [[4.517, 4.554, 6.174], [3.075, 4.313, 6.868], [4.161, 9.939, 6.192], [5.274, 9.784, 10.998], [8.043, 7.101, 6.257], [4.442, 0.434, 10.166], [4.951, 3.144, 5.518], [3.866, 0.668, 8.672], [1.1, 3.578, 8.534], [8.564, 9.489, 8.623], [5.426, 1.963, 6.535], [9.931, 7.752, 13.505], [0.776, 1.271, 11.625], [9.339, 2.092, 8.263], [1.422, 2.11, 6.427], [8.844, 5.83, 5.661], [1.598, 0.598, 7.008], [1.504, 6.362, 16.004], [4.238, 9.987, 13.867], [6.094, 4.82, 14.368], [9.036, 8.365, 6.319], [5.45, 6.383, 12.298], [6.899, 2.22, 7.1], [9.904, 10.36, 15.412], [2.257, 0.732, 8.486], [4.699, 6.714, 10.915], [8.426, 9.802, 10.253], [7.51, 6.721, 7.755], [4.508, 1.939, 7.889], [8.569, 0.456, 6.366], [1.231, 4.536, 12.421], [0.039, 8.234, 12.059], [5.689, 4.797, 7.281], [2.6, 6.345, 13.556], [2.621, 10.382, 5.972], [6.006, 6.187, 8.054], [9.541, 4.578, 6.376], [8.461, 1.982, 6.881], [3.221, 5.994, 11.016], [5.565, 6.151, 9.626], [6.831, 9.666, 10.565], [9.264, 9.726, 7.156], [8.92, 6.8, 14.321], [1.969, 5.934, 12.07], [1.624, 3.633, 6.982], [9.327, 8.7, 11.055], [1.154, 0.375, 12.965], [5.227, 0.574, 5.72], [4.555, 8.342, 10.774], [0.638, 4.596, 6.117], [6.238, 9.976, 17.638], [5.017, 7.252, 7.333], [1.156, 9.364, 12.238], [2.613, 5.689, 15.04], [9.304, 4.631, 8.01], [4.519, 5.859, 5.183], [5.155, 7.275, 5.706], [0.322, 10.137, 7.2], [4.858, 2.114, 18.608], [6.608, 3.545, 11.872], [6.736, 7.377, 5.322], [9.33, 5.253, 14.191], [4.384, 8.617, 5.285], [4.37, 9.854, 7.831], [0.282, 9.143, 16.024], [9.814, 3.272, 10.458], [9.809, 1.946, 11.427], [8.979, 3.137, 5.86], [0.834, 6.935, 11.49], [10.008, 3.449, 8.895], [4.464, 0.424, 15.243], [9.431, 2.633, 12.85], [3.747, 2.866, 23.296], [2.403, 5.007, 19.938], [8.99, 1.455, 22.811], [3.749, 1.494, 24.771], [1.999, 3.984, 22.994], [7.112, 8.082, 21.142], [0.248, 2.87, 23.292], [7.558, 5.526, 20.429], [5.475, 1.915, 20.595], [1.326, 1.985, 13.976], [5.495, 1.456, 22.81], [3.744, 6.754, 24.742], [3.724, 8.914, 17.698], [0.641, 5.377, 20.718], [3.139, 0.359, 19.17], [2.002, 9.241, 22.982], [2.804, 8.879, 19.619], [1.985, 3.216, 19.093], [7.247, 4.315, 24.815], [9.844, 6.188, 18.411], [3.744, 4.312, 24.817], [0.25, 8.124, 23.263], [5.495, 5.462, 24.38], [8.996, 3.981, 23.0], [7.255, 2.699, 21.17], [3.753, 9.55, 24.801], [9.0, 0.2, 24.388], [4.332, 0.422, 17.466], [5.495, 3.982, 23.004], [0.249, 4.314, 24.809], [7.25, 8.121, 23.267], [5.722, 6.438, 20.74], [0.246, 6.754, 24.734], [5.493, 6.709, 22.788], [3.642, 2.464, 21.167], [0.328, 7.509, 17.038], [5.504, 9.239, 22.985], [1.999, 6.714, 22.784], [1.402, 10.018, 20.706], [6.096, 7.368, 16.266], [7.244, 1.496, 24.772], [0.251, 9.552, 24.801], [0.249, 1.495, 24.762], [8.978, 2.168, 20.211], [3.751, 8.122, 23.264], [7.244, 6.754, 24.743], [10.175, 9.603, 19.664], [5.146, 4.853, 18.15], [4.227, 5.129, 20.696], [2.628, 1.618, 16.723], [8.991, 6.71, 22.785], [7.254, 9.551, 24.806], [9.013, 7.066, 16.014], [8.313, 9.988, 15.412], [3.892, 8.019, 21.029], [1.999, 5.462, 24.373], [0.045, 3.784, 16.187], [7.244, 2.868, 23.298], [0.202, 2.535, 21.183], [6.907, 9.311, 19.594], [8.997, 5.462, 24.375], [8.447, 0.209, 20.092], [1.028, 8.55, 18.595], [5.502, 0.2, 24.389], [2.003, 1.458, 22.809], [0.178, 3.732, 13.883], [8.999, 9.239, 22.983], [2.002, 0.2, 24.386], [5.782, 7.526, 19.004], [1.898, 1.524, 20.557], [0.768, 2.288, 17.508], [4.077, 6.099, 15.678], [9.182, 4.704, 17.286], [7.222, 2.643, 18.675], [2.428, 4.084, 15.002], [10.148, 8.063, 20.943], [10.32, 0.084, 13.89], [5.551, 6.858, 14.211], [5.357, 2.641, 16.257], [8.837, 0.799, 10.781], [7.54, 8.688, 16.594], [10.179, 1.115, 16.385], [5.6, 0.033, 20.327], [2.875, 6.534, 18.661], [8.632, 8.75, 18.333], [9.648, 3.298, 18.632], [3.099, 2.088, 14.82], [4.375, 8.464, 14.307], [6.029, 3.432, 17.631], [0.266, 1.056, 19.087], [9.378, 6.248, 20.668], [4.423, 2.698, 13.418], [2.773, 0.178, 13.514], [4.502, 7.015, 17.499], [7.331, 4.434, 16.743], [6.096, 3.331, 13.443], [7.106, 2.236, 14.19], [5.193, 10.249, 12.575], [7.447, 7.356, 14.013]]}, "structure_after_r2SCAN": {"cell_angstrom": [10.5, 10.5, 30.0], "elements": "Si O Si Si Si O O Si O O Si O O O O O Si O Si O O O O Si O Si Si O O O O Si O O O Si Si Si O O O Si Si Si Si O Si O O O O O O Si O O Si O O O O O O O O O Si O O Si O O Hf Hf O O O O Hf O Hf O O O O O O O Hf O O O O Hf Hf O O O Hf Hf O O Hf Hf O O O Hf O O O O O O O Hf Hf O Hf O O O O O O O O Hf O Hf O Hf Hf O O Hf O Hf O Hf O Hf Hf O Sn O O O O Sn O O Sn O O O O O Sn O Tc O Sn O O Sn O Tc O O O", "tags": "000101000001100001110101011000110100001110110110101011000011010011101011212221211122111211212222122122212211221122212211112211121211211221221111111111111111111111111111111", "positions_angstrom": [[4.517, 4.554, 6.174], [3.075, 4.313, 6.868], [4.161, 9.939, 6.192], [5.293, 9.776, 10.921], [8.043, 7.101, 6.257], [4.432, 0.435, 10.163], [4.951, 3.144, 5.518], [3.866, 0.668, 8.672], [1.1, 3.578, 8.534], [8.564, 9.489, 8.623], [5.426, 1.963, 6.535], [10.032, 7.77, 13.368], [0.78, 1.299, 11.458], [9.339, 2.092, 8.263], [1.422, 2.11, 6.427], [8.844, 5.83, 5.661], [1.598, 0.598, 7.008], [1.538, 6.4, 15.814], [4.293, 10.014, 13.697], [6.272, 4.85, 14.174], [9.036, 8.365, 6.319], [5.273, 6.219, 12.212], [6.899, 2.22, 7.1], [9.938, 10.393, 15.192], [2.257, 0.732, 8.486], [4.635, 6.702, 10.813], [8.412, 9.831, 10.214], [7.51, 6.721, 7.755], [4.508, 1.939, 7.889], [8.569, 0.456, 6.366], [1.206, 4.554, 12.215], [0.08, 8.277, 11.909], [5.689, 4.797, 7.281], [2.52, 6.42, 13.33], [2.621, 10.382, 5.972], [6.006, 6.187, 8.054], [9.541, 4.578, 6.376], [8.461, 1.982, 6.881], [3.146, 6.022, 10.785], [5.586, 6.148, 9.615], [6.823, 9.644, 10.466], [9.264, 9.726, 7.156], [8.941, 6.818, 14.064], [1.913, 5.96, 11.848], [1.624, 3.633, 6.982], [9.31, 8.752, 11.022], [1.232, 0.405, 12.771], [5.227, 0.574, 5.72], [4.557, 8.335, 10.777], [0.638, 4.596, 6.117], [6.321, 9.942, 17.322], [5.017, 7.252, 7.333], [1.228, 9.384, 12.053], [2.612, 5.756, 14.798], [9.304, 4.631, 8.01], [4.519, 5.859, 5.183], [5.155, 7.275, 5.706], [0.322, 10.137, 7.2], [4.982, 2.051, 18.086], [6.765, 3.541, 11.682], [6.736, 7.377, 5.322], [9.379, 5.276, 14.006], [4.384, 8.617, 5.285], [4.37, 9.854, 7.831], [0.29, 9.162, 15.814], [9.759, 3.305, 10.451], [9.791, 1.951, 11.368], [8.979, 3.137, 5.86], [0.787, 6.965, 11.271], [10.008, 3.449, 8.895], [4.572, 0.502, 15.022], [9.455, 2.601, 12.823], [4.024, 2.865, 22.981], [2.586, 4.957, 19.73], [9.267, 1.454, 22.496], [4.026, 1.492, 24.456], [2.277, 3.983, 22.679], [7.349, 8.088, 20.815], [0.525, 2.868, 22.977], [7.7, 5.518, 20.174], [5.748, 2.021, 20.206], [1.428, 2.021, 13.772], [5.772, 1.454, 22.495], [4.022, 6.752, 24.426], [3.775, 8.845, 17.368], [0.77, 5.346, 20.369], [3.35, 0.273, 18.905], [2.279, 9.239, 22.667], [2.938, 8.783, 19.345], [2.159, 3.217, 18.801], [7.524, 4.313, 24.5], [9.767, 6.141, 18.143], [4.021, 4.31, 24.502], [0.527, 8.123, 22.948], [5.772, 5.461, 24.065], [9.273, 3.98, 22.685], [7.548, 2.662, 20.904], [4.03, 9.548, 24.486], [9.277, 0.198, 24.073], [4.4, 0.289, 17.127], [5.772, 3.98, 22.689], [0.526, 4.313, 24.494], [7.527, 8.119, 22.952], [5.893, 6.456, 20.436], [0.524, 6.752, 24.419], [5.77, 6.708, 22.473], [3.898, 2.468, 20.806], [0.28, 7.504, 16.771], [5.782, 9.237, 22.67], [2.276, 6.712, 22.469], [1.596, 9.94, 20.423], [6.19, 7.335, 15.996], [7.522, 1.494, 24.457], [0.528, 9.55, 24.486], [0.526, 1.494, 24.446], [9.288, 2.02, 20.173], [4.028, 8.12, 22.949], [7.522, 6.753, 24.428], [10.366, 9.55, 19.371], [5.179, 4.983, 17.807], [4.458, 5.092, 20.406], [2.66, 1.55, 16.458], [9.268, 6.709, 22.47], [7.531, 9.549, 24.491], [8.965, 7.125, 15.742], [8.346, 10.041, 15.149], [4.143, 8.025, 20.723], [2.276, 5.461, 24.058], [0.1, 3.79, 16.058], [7.522, 2.866, 22.982], [0.551, 2.529, 20.92], [7.082, 9.308, 19.289], [9.274, 5.46, 24.06], [8.663, 0.137, 19.846], [1.155, 8.456, 18.289], [5.779, 0.198, 24.074], [2.28, 1.456, 22.494], [0.23, 3.764, 13.728], [9.277, 9.238, 22.668], [2.28, 0.198, 24.071], [5.931, 7.534, 18.684], [2.179, 1.45, 20.269], [0.886, 2.249, 17.28], [4.102, 6.116, 15.406], [9.184, 4.536, 17.193], [6.95, 3.03, 18.636], [2.41, 4.149, 14.775], [10.378, 8.017, 20.635], [10.401, 0.12, 13.694], [5.607, 6.886, 14.006], [4.997, 3.06, 15.859], [8.782, 0.824, 10.764], [7.618, 8.688, 16.296], [10.209, 1.128, 16.193], [5.866, 0.151, 19.955], [3.032, 6.526, 18.491], [8.774, 8.754, 18.019], [9.63, 3.13, 18.49], [3.197, 2.192, 14.606], [4.434, 8.502, 14.179], [5.927, 3.531, 17.255], [0.503, 1.013, 18.869], [9.517, 6.238, 20.389], [4.435, 2.856, 13.133], [2.847, 0.193, 13.319], [4.588, 7.012, 17.215], [7.418, 4.095, 16.387], [6.148, 3.383, 13.221], [7.01, 2.197, 14.019], [5.308, 10.274, 12.478], [7.488, 7.368, 13.643]]}, "run_times": ["melt and quench of 2 cells with the learned potential PET-MAD, 64 runs (171 atoms): 4,347 to 7,940 s each on 4 vCPUs (AMD EPYC).", "r²SCAN relaxation, 126 runs (171 atoms): 133 to 1,594 s each on 16 vCPUs (AMD EPYC, Intel Xeon).", "HSE06 single point, 4 runs (171 atoms): 742 to 1,314 s each on 16 vCPUs (AMD EPYC)."]}